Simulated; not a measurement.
{"formula": "Co2ZnGe2", "space_group": "Pmma", "property": "orbital make-up of the electronic states", "method": {"name": "r²SCAN, with Löwdin's projections of the states", "program": "our DFT code", "known_error": "In our tests on 61 crystals, our DFT code and VASP agreed within 0.05 eV on a centre and 1 point on a share nine times in ten, but another choice of orbitals often changes a share by 10 to 60% of itself, and typically moves a centre by 0.1 eV, or by 0.3 for an early metal's d and 0.7 for a metal's p."}, "notes": ["Our DFT code projects the states on free atoms' orbitals, made orthogonal by Löwdin's method, and our own script averages over energy, so counts and shares are approximate.", "A shell's centre is the mean energy of the middle 80% of its filled states, over all its element's atoms, and its marks are the means around their 10% and 90% points. Its count includes its share of the bonds, so a formally empty shell has one too.", "In our tests against measurement (in arXiv:1505.05245 and arXiv:2007.11150), r²SCAN put the d states of Zn and Cd 1.6 to 3.2 eV too high.", "Energies are from the Fermi level, and states are counted down to −12 eV, or −17 for Zn 3d, Ge 4s and Ge 4p. A shell may have gaps between its marks, so its centre is a mean and needn't be a level. Weight in a distant band can pull a mark far out, and the centre too.", "Densities of states are of both spins, and are converged to about 5%, except beside narrow peaks and in dips. Those at the Fermi level are averaged over about 0.1 eV, so beside a steep edge they take in its tail.", "The rest of the states lies in shells that aren't named, such as most elements' outer s, or in no orbital, as between the atoms. Most metals' empty p shells aren't projected on, so their neighbours' counts and shares take in part of that weight.", "The remaining notes are on the crystal's structure and ground state.", "r²SCAN puts the magnetic metals Cr, Fe and Co too low in energy beside many of their compounds, so one that has been made can seem unstable, most of all where that element is among its competing phases.", "r²SCAN can give a metal moments that are too large, or that the real one lacks, and can choose the wrong order."], "values": {"filled_shells": {"Co 3d": {"electrons_per_atom": 8.0, "centre_eV": -2.13, "lower_mark_eV": -4.3, "upper_mark_eV": -0.7}, "Zn 3d": {"electrons_per_atom": 9.9, "centre_eV": -8.11, "lower_mark_eV": -8.7, "upper_mark_eV": -7.5}, "Ge 4s": {"electrons_per_atom": 1.5, "centre_eV": -9.49, "lower_mark_eV": -11.9, "upper_mark_eV": -4.9}, "Ge 4p": {"electrons_per_atom": 3.1, "centre_eV": -4.34, "lower_mark_eV": -8.4, "upper_mark_eV": -1.4}}, "states_at_the_fermi_level_per_eV_per_atom": 0.33, "mean_states_per_eV_per_atom_in_ranges_from_the_fermi_level": {"−1.5 to 0 eV": 0.87, "−0.3 to 0 eV": 0.42, "0 to 0.3 eV": 0.34, "0 to 1.5 eV": 0.49}, "shares_at_the_fermi_level_percent": {"Co 3d": 64, "Ge 4p": 24, "Ge 4s": 3, "Zn 3d": 1, "the rest": 9}, "states_at_the_fermi_level_per_eV_per_atom_of_its_element": {"Co 3d": 0.53, "Zn 3d": 0.009, "Ge 4s": 0.026, "Ge 4p": 0.2}}, "structure": {"cell": {"a": 5.01, "b": 3.878, "c": 6.751}, "sites": [["Co", "2a", 0, 0, 0], ["Co", "2e", 0.25, 0, 0.3456], ["Zn", "2d", 0, 0.5, 0.5], ["Ge", "2e", 0.25, 0, 0.7062], ["Ge", "2f", 0.25, 0.5, 0.1107]], "relaxed_in": "r²SCAN", "starting_structure": "a calculated one, made by putting other elements into a structure from the Materials Project or the Crystallography Open Database and relaxing it with the learned potential PET-OMat"}, "ground_state": {"method": "r²SCAN", "program": "our DFT code", "energy_above_hull_meV_per_atom": 67, "magnetic_order": "antiferromagnetic"}, "notes_on_the_results": {"notes": ["Within 1.5 eV of the Fermi level the density of states, per eV and atom and averaged over about 0.1 eV, is highest (1.60) at −1.05 eV. It stays above half of that from −1.33 to −0.63 eV. Within 1.5 eV of the Fermi level it is lowest (0.30) at +0.10 eV."]}, "run_times": {"this_property": ["Our DFT code, r²SCAN single point with density of states (20 atoms, 210 k-points, 1,170-point k-mesh for the density of states, spin-polarised): 93 s on 16 vCPUs (AMD EPYC)."]}}